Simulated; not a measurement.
{"material": "amorphous Hf₄₀Y₂₃Al₂₁Zr₁₆ oxynitride with 7% N", "nominal_atomic_percent": {"Al": 7.72, "Hf": 14.71, "N": 4.43, "O": 58.81, "Y": 8.46, "Zr": 5.88}, "how_its_cells_were_made": "The learned potential PET-MAD-S 1.6 cooled 6 melts of about 102 atoms (starting temperature 4300 to 4500 K) at 96 to 99 K/ps, with its pressure corrected to DFT's, to 45% of their starting temperature, and then to 300 K in a few ps. VASP, in r²SCAN+rVV10 without spin, then relaxed each glass's atoms and volume at 0 K. Springs kept the hot anions from pairing. So fast a quench leaves more disorder than a real glass has, and the composition may really crystallise or unmix.", "cells": 6, "density": {"method": "The volume that VASP's r²SCAN+rVV10 gave after the learned potential's quench.", "known_error": "It was 4% from the measured density (root mean square) in 45 oxide glasses and dense films.", "g_per_cm3": 6.84}, "thermal_conductivity": {"method": "Calculated by the harmonic theory of Allen and Feldman, in r²SCAN+rVV10 without spin, by our plane-wave PAW DFT code. That relaxed each cell's atoms again at its volume, to 0.003 eV/Å, and found its force constants by perturbation theory, at 500 eV and Γ. They were interpolated to 4×4×4 wavevectors, with the long-ranged forces of the Born charges. A mode's diffusivity sums its couplings to the others by the heat flux, and we gave that sum's delta function a Gaussian's standard deviation of 1.1 to 1.2 meV, which is four spacings of the lower half of the modes. The modes have Bose–Einstein statistics, and the structure is frozen at every temperature. Anharmonicity, the long free paths of sound waves, any electrons' heat and a film's interfaces are left out.", "known_error": "It usually reads low, and it failed its check on films. For about 55 bulk oxide glasses at room temperature, it gave a median 0.8 of the measured value, and 0.65 to 1.1 for eight in ten. About a quarter of those were measured as diffusivities, which we multiplied by our own heat capacities. For 19 oxide and nitride films the median was 0.8 too, but that range was 0.5 to 1.6, and it predicted the changes between one laboratory's films no better than assuming none. In–Zn and In–Ga–Zn oxides read 0.45 to 0.75, and no oxide of Hf or Zr could be checked. Other temperatures are nearly unchecked, and the cold values can be much lower still, as Si₃N₄'s was at 100 K.", "numerical_tests": "In tests on three to fourteen oxide cells each, other k-points, a higher cutoff or HSE06 moved the value at 300 K by under 2%. Twice the atoms moved Al₂O₃'s by 2%, and SiO₂'s by −1 ± 8%. VASP's force constants, with our own sum, agreed within 3% in two cells.", "at_300_k_w_per_m_k": 0.871, "its_standard_error_over_the_cells": 0.01, "by_cell_at_300_k_w_per_m_k": {"1": 0.921, "2": 0.841, "3": 0.891, "4": 0.887, "5": 0.848, "6": 0.835}, "thermal_diffusivity_at_300_k_mm2_per_s": 0.35, "by_temperature_w_per_m_k": {"100 K": 0.417, "150 K": 0.587, "200 K": 0.713, "250 K": 0.805, "300 K": 0.871, "400 K": 0.953, "500 K": 0.999, "600 K": 1.03}}, "minimum_thermal_conductivity": {"method": "Cahill and Pohl's formula, for comparison, with the speeds of sound from Voigt's averages of VASP's r²SCAN+rVV10 elastic constants. For those a learned potential proposed how the ions follow a strain.", "known_error": "For about 75 oxides and nitrides, the value at 300 K was a median 1.0 times the measured one, and 0.7 to 1.6 for eight in ten. Such cells' Young's moduli average about a fifth under the measured ones, so the speeds are probably a tenth low.", "longitudinal_and_transverse_speeds_km_per_s": [5.43, 2.82], "at_300_k_w_per_m_k": 1.0, "at_high_temperature_w_per_m_k": 1.1}, "thermodynamics": {"method": "Our harmonic sums over the same r²SCAN+rVV10 modes of our DFT code, at constant volume.", "known_error": "They weren't checked against measurements. They leave out anharmonicity, expansion, the glass transition and the configurational entropy.", "heat_capacity_j_per_g_k": {"100 K": 0.145, "150 K": 0.222, "200 K": 0.284, "250 K": 0.33, "300 K": 0.364, "400 K": 0.408, "500 K": 0.433, "600 K": 0.448}, "vibrational_entropy_at_300_k_j_per_k_and_mole_of_atoms": 19.1, "zero_point_energy_mev_per_atom": 70.1}, "vibrations": {"method": "Our sums over the same harmonic r²SCAN+rVV10 modes and Allen–Feldman diffusivities of our DFT code, with the cells pooled. A participation ratio is 1 where all atoms share a mode's energy equally.", "known_error": "They weren't checked against measurements. In four cells of various glasses, VASP's wavenumbers agreed within about 5 cm⁻¹ (root mean square). So small a cell describes the lowest band poorly, and overstates a localised mode's participation ratio.", "columns": ["per cent of the modes", "their mean diffusivity in mm²/s", "per cent of the conductivity at 300 K", "their mean participation ratio at Γ", "per cent of the infrared intensity at Γ, by the Born charges of every cell"], "by_wavenumber_per_cm": {"0 to 50": [1.2, 1.057, 4.8, 0.13, 0.1], "50 to 100": [6.7, 0.516, 13.1, 0.21, 1.0], "100 to 150": [9.5, 0.415, 14.7, 0.25, 1.8], "150 to 200": [8.7, 0.388, 12.2, 0.33, 4.1], "200 to 250": [8.4, 0.33, 9.7, 0.38, 6.9], "250 to 300": [7.8, 0.284, 7.3, 0.39, 10.0], "300 to 350": [7.2, 0.305, 6.9, 0.38, 11.6], "350 to 400": [7.3, 0.303, 6.5, 0.36, 12.1], "400 to 450": [7.1, 0.302, 5.9, 0.34, 12.4], "450 to 500": [6.9, 0.298, 5.2, 0.33, 10.9], "500 to 550": [6.5, 0.282, 4.2, 0.32, 7.7], "550 to 600": [5.3, 0.271, 3.0, 0.3, 5.7], "600 to 650": [4.1, 0.276, 2.1, 0.28, 4.1], "650 to 700": [3.8, 0.284, 1.8, 0.25, 3.2], "700 to 750": [3.8, 0.247, 1.4, 0.22, 3.1], "750 to 800": [3.1, 0.204, 0.8, 0.16, 2.5], "800 to 850": [1.9, 0.117, 0.3, 0.09, 1.4], "850 to 900": [0.8, 0.11, 0.1, 0.05, 1.2], "900 to 950": [0.2, 0.034, 0.0, 0.02, 0.3]}}, "dielectric_response": {"method": "Perturbation theory in r²SCAN+rVV10 by our DFT code, on a shifted 2×2×2 mesh, with the ions' part from the harmonic modes at Γ. One soft mode can dominate that part in a cell, so these are medians over every cell.", "known_error": "These weren't themselves checked against measurements. In 356 oxide cells both constants were a median 2% above those of a method in VASP, whose static constant erred by about 25% against measured oxides. That one was 1.6 to 1.8 times too high for five of nine films with much La or Zr, and only 0.4 to 0.6 of the four highest measured constants, those of Nb₂O₅, SrTa₂O₆, LaLuO₃ and a bismuth borate.", "electronic_dielectric_constant": 4.27, "static_dielectric_constant": 19.6, "mean_born_charges_e": {"Al": 2.93, "Hf": 4.82, "N": -2.98, "O": -2.42, "Y": 3.88, "Zr": 4.95}}, "run_times": ["r²SCAN+rVV10 relaxation, perturbation theory with a field and Allen–Feldman sums in our DFT code, 6 runs (98 to 103 atoms): 579 to 817 s each on 16 vCPUs (AMD EPYC)."]}